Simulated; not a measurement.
{"formula": "Sc2ZrGa6", "space_group": "P6/mmm", "property": "plasma frequency and Fermi velocity", "method": {"name": "r²SCAN", "program": "The DFT code and BoltzTraP2 26.3.1", "known_error": "In our tests on 28 metals, its plasma frequencies missed the measured ones by 13% in the median and were mostly too high, most of all in the magnets Fe and FeSn, at 1.7 and 2.6 times the measured."}, "notes": ["BoltzTraP2 interpolated the bands from 132 irreducible k-points. The sums over the Fermi surface are at 300 K, without spin–orbit coupling. The plasma frequency is Drude's, unscreened. All electrons are taken to have one mean free path λ, which isn't calculated. Correlations that make electrons heavier are left out."], "values": {"plasma_frequency_eV": 4.55, "rms_fermi_velocity_1e5_m_per_s": 6.78, "resistivity_times_mean_free_path_1e-16_ohm_m2": 16.4, "lowest_plasma_frequency_eV": 3.63, "highest_plasma_frequency_eV": 5.97, "resistivity_times_mean_free_path_along_best_axis_1e-16_ohm_m2": 9.74, "resistivity_times_mean_free_path_along_worst_axis_1e-16_ohm_m2": 25.0}, "structure": {"cell": {"a": 7.359, "c": 3.352}, "sites": [["Sc", "2c", "1/3", "2/3", 0], ["Zr", "1a", 0, 0, 0], ["Ga", "6k", 0.3338, 0, 0.5]], "relaxed_in": "r²SCAN", "starting_structure": "a calculated one from the Alexandria database"}, "ground_state": {"method": "r²SCAN", "program": "dft", "energy_above_hull_meV_per_atom": 41, "magnetic_order": "none"}, "notes_on_the_results": {"notes": ["The plasma frequency is 3.63 eV in the ab plane and 5.97 along c, with a root mean square of 4.55. On their own k-mesh, these sums have 0.30 states per eV and atom at the Fermi level.", "The resistivity times λ is 25.0 × 10⁻¹⁶ Ω m² in the ab plane and 9.74 along c, with a harmonic mean of 16.4."]}, "run_times": {"this_property": ["r²SCAN single point with band energies, 2 runs (9 atoms, 324 k-points): 8 s (bands at 64 k-points) and 11 s (bands at 132 k-points) on 4 vCPUs (AMD EPYC).", "r²SCAN single point with band energies (9 atoms, 324 k-points, bands at 320 k-points): 8 s on 16 vCPUs (AMD EPYC).", "BoltzTraP2, band interpolation and Boltzmann transport, 2 runs (9 atoms, 6 bands): 6 s (64 irreducible k-points) and 7 s (132 irreducible k-points) on 4 vCPUs (AMD EPYC).", "Together these used 4.3 vCPU-minutes."]}}